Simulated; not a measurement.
{"formula": "BaCu2(PO4)2·H2O", "space_group": "P2_12_12_1", "property": "electric field gradients and quadrupole couplings", "method": {"name": "r²SCAN+U (U = 3 eV on Cu)", "program": "dft", "known_error": "In our tests on 74 crystals, none a known magnet or with a U, 83 quadrupole couplings lay typically 10% from the measured ones, but small ones can be far off, and in four salts with nearly degenerate d orbitals Fe's Mössbauer splittings were mostly 1.6 to 3 times too large."}, "notes": ["The gradients are for atoms at rest. Vzz is the tensor's principal value of largest size. A coupling is the size of eQVzz/h, for the isotope's tabulated quadrupole moment Q (Stone, IAEA, INDC(NDS)-0833, 2021). A site's number counts its element's sites in the structure's order.", "The gradients are those of the magnetic state, whose order, uneven filling of the orbitals or slight distortion can give a site a gradient or an asymmetry that the structure's symmetry forbids. Where it makes a site's atoms differ, the largest is given. An NQR line leaves out the hyperfine field of that order, which would split it.", "Our tests had no ²H. Where water or a CH₃, NH₃ or NH₄ group turns, a measured coupling is an average, and can be far smaller.", "The remaining notes are on the crystal's structure and ground state.", "In our tests on ten oxides and oxychlorides of divalent Cu, the gap in r²SCAN with a U missed measured ones by 0.4 eV on average, and was from 1.0 too narrow to 0.4 too wide.", "r²SCAN+U can choose the wrong magnetic order, or give one to a crystal that really has none."], "caution": "Some of these results are doubtful; see the notes after them.", "values": {"sites": {"Ba": {"Vzz_1e21_V_per_m2": -6.34, "asymmetry": 0.62, "isotope": "137Ba", "quadrupole_coupling_size_MHz": 36.2, "highest_NQR_line_MHz": 19.2}, "Cu1": {"Vzz_1e21_V_per_m2": -14.6, "asymmetry": 0.03, "Vzz_axis": "at 85° to its shortest bond (to O)", "isotope": "63Cu", "quadrupole_coupling_size_MHz": 77.5, "highest_NQR_line_MHz": 38.8}, "Cu2": {"Vzz_1e21_V_per_m2": -16.9, "asymmetry": 0.02, "Vzz_axis": "at 85° to its shortest bond (to O)", "isotope": "63Cu", "quadrupole_coupling_size_MHz": 90.2, "highest_NQR_line_MHz": 45.1}, "H1": {"Vzz_1e21_V_per_m2": 3.3, "asymmetry": 0.13, "isotope": "2H", "quadrupole_coupling_size_MHz": 0.228, "highest_NQR_line_MHz": 0.178}, "H2": {"Vzz_1e21_V_per_m2": 3.62, "asymmetry": 0.12, "isotope": "2H", "quadrupole_coupling_size_MHz": 0.25, "highest_NQR_line_MHz": 0.195}, "P1": {"Vzz_1e21_V_per_m2": -3.28, "asymmetry": 0.58}, "P2": {"Vzz_1e21_V_per_m2": -2.87, "asymmetry": 0.87}, "O1": {"Vzz_1e21_V_per_m2": 9.07, "asymmetry": 0.49, "isotope": "17O", "quadrupole_coupling_size_MHz": 5.61, "highest_NQR_line_MHz": 1.61}, "O2": {"Vzz_1e21_V_per_m2": -13.1, "asymmetry": 0.77, "isotope": "17O", "quadrupole_coupling_size_MHz": 8.12, "highest_NQR_line_MHz": 2.23}, "O3": {"Vzz_1e21_V_per_m2": 8.4, "asymmetry": 0.11, "isotope": "17O", "quadrupole_coupling_size_MHz": 5.2, "highest_NQR_line_MHz": 1.56}, "O4": {"Vzz_1e21_V_per_m2": 7.39, "asymmetry": 0.04, "isotope": "17O", "quadrupole_coupling_size_MHz": 4.57, "highest_NQR_line_MHz": 1.37}, "O5": {"Vzz_1e21_V_per_m2": 8.94, "asymmetry": 0.46, "isotope": "17O", "quadrupole_coupling_size_MHz": 5.54, "highest_NQR_line_MHz": 1.6}, "O6": {"Vzz_1e21_V_per_m2": -9.4, "asymmetry": 0.84, "isotope": "17O", "quadrupole_coupling_size_MHz": 5.82, "highest_NQR_line_MHz": 1.58}, "O7": {"Vzz_1e21_V_per_m2": 9.43, "asymmetry": 0.39, "isotope": "17O", "quadrupole_coupling_size_MHz": 5.84, "highest_NQR_line_MHz": 1.7}, "O8": {"Vzz_1e21_V_per_m2": -8.35, "asymmetry": 0.98, "isotope": "17O", "quadrupole_coupling_size_MHz": 5.17, "highest_NQR_line_MHz": 1.37}, "O9": {"Vzz_1e21_V_per_m2": 9.42, "asymmetry": 0.35, "isotope": "17O", "quadrupole_coupling_size_MHz": 5.83, "highest_NQR_line_MHz": 1.71}}}, "structure": {"cell": {"a": 5.17, "b": 9.733, "c": 14.612}, "sites": [["Ba", "4a", 0.0053, 0.0221, 0.4639], ["Cu", "4a", 0.0226, 0.7509, 0.2608], ["Cu", "4a", 0.1043, 0.9869, 0.7193], ["H", "4a", 0.0151, 0.0814, 0.0867], ["H", "4a", 0.1412, 0.4818, 0.3514], ["P", "4a", 0.0158, 0.7759, 0.8667], ["P", "4a", 0.0217, 0.6969, 0.6228], ["O", "4a", 0.0058, 0.3536, 0.8762], ["O", "4a", 0.0107, 0.0412, 0.1484], ["O", "4a", 0.0207, 0.1356, 0.9711], ["O", "4a", 0.0519, 0.8221, 0.9642], ["O", "4a", 0.0577, 0.6188, 0.8601], ["O", "4a", 0.1909, 0.1338, 0.8107], ["O", "4a", 0.2104, 0.3474, 0.1597], ["O", "4a", 0.2276, 0.8451, 0.8037], ["O", "4a", 0.2486, 0.6788, 0.1688]], "relaxed_in": "r²SCAN+U (U = 3 eV on Cu)", "starting_structure": "a measured one from the Crystallography Open Database"}, "ground_state": {"method": "r²SCAN+U", "program": "dft", "energy_above_hull_meV_per_atom": 0, "magnetic_order": "antiferromagnetic"}, "notes_on_the_results": {"notes": ["By Löwdin's projections, Cu1's d orbitals hold 9.24 electrons, and dxy + dx²−y² − (dxz + dyz)/2 − dz² is −0.68, with z along the axis of Vzz; Cu2's d orbitals hold 9.25 electrons, and dxy + dx²−y² − (dxz + dyz)/2 − dz² is −0.68, with z along the axis of Vzz. These counts move charge from anions to cations, so they compare only between sites with like neighbours, and to about 0.03 electron. A positive imbalance makes Vzz more positive, but uneven p orbitals, which aren't counted, often outweigh it.", "Where the asymmetry is near 1, Vzz's sign and axis say little.", "The remaining notes are on the crystal's structure and ground state.", "The electrons with a U may settle in several states, and this is the lowest that a search found in this cell."]}, "run_times": {"this_property": ["r²SCAN+U single point with electric field gradients (128 atoms, 36 k-points, spin-polarised): 6.5 min on 32 vCPUs (AMD EPYC).", "r²SCAN+U single point (128 atoms, 36 k-points, spin-polarised): 7.4 min on 32 vCPUs (AMD EPYC).", "Together these used 7.4 vCPU-hours."]}}